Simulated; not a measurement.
{"formula": "C5H7N3OS", "space_group": "P-1", "property": "relaxed structure and formation energy", "method": {"name": "r²SCAN+rVV10", "program": "dft", "known_error": "On molecular and organic crystals with hydrogen in our tests, none with a Hubbard U, it put 14 formation energies 0.1 eV per atom below their measured enthalpies, and made volumes 5% too small, on average. Its competing phases and elements may have used any of our builds. Put on one zero, their energies agreed within 0.13 meV per atom in nine of ten, but about one magnetic run in fifty ended in another state."}, "notes": ["The hull is built from a list of measured and predicted phases of these elements, in the same method. Most of those were relaxed by a learned potential and then loosely by DFT, which in a few left the potential's cell as it was.", "The formation energy leaves out zero-point energy, which matters with so much hydrogen.", "The cohesive energy is relative to free atoms, and not to free molecules.", "An organic compound can lie far above the hull and still keep, since its bonds change only over high barriers.", "The groups are judged by their atoms' distances, and leave out bonds to metals.", "A label such as C1 counts that element's sites, in the structure's order.", "The formation energy is relative to graphite, H₂ molecules, O₂ molecules, N₂ molecules and orthorhombic S₈.", "Our list of phases has no other structure of this formula, so none was compared.", "In a crystal of molecules, the gap in r²SCAN+rVV10 was typically 35 to 45% narrower than by G₀W₀ in our tests."], "caution": "Some of these results are doubtful; see the notes after them.", "values": {"formation_energy_eV_per_atom": -0.132, "energy_above_hull_meV_per_atom": 234, "cohesive_energy_eV_per_atom": 4.56, "band_gap_eV": 4.11, "gap_is_direct": false, "least_direct_gap_eV": 4.16, "density_g_per_cm3": 1.6, "volume_Å3_per_atom": 9.57, "magnetic_order": "none", "covalent_groups_of_non_metals_per_formula_unit": {"C5H7N3OS": 1}, "dimensions_of_bonding": 0, "is_polar": false, "nearest_neighbours_Å": {"H–O": 0.99, "C–H": 1.09, "C–N": 1.17, "C–S": 1.75}, "neighbours": {"C1": "2 H at 1.09 Å (111° apart), 1 O at 1.40 Å and 1 N at 1.46 Å (O–C–N 112°)", "C2": "2 H at 1.09 Å (109° apart), 1 N at 1.46 Å and 1 C at 1.52 Å (N–C–C 108°)", "C3": "2 N at 1.32 and 1.33 Å (122° apart) and 1 S at 1.75 Å", "C4": "2 H at 1.09 Å (110° apart), 1 C at 1.52 Å and 1 S at 1.82 Å (C–C–S 106°)", "C5": "2 N at 1.17 and 1.29 Å (174° apart)", "H1, H2, H3, H4, H5 and H7": "1 C at 1.09 Å", "H6": "1 O at 0.99 Å, facing 1 N at 1.75 Å (O–H···N 179°)", "O": "1 H at 0.99 Å and 1 C at 1.40 Å", "N1": "3 C (1 at 1.33 and 2 at 1.46 Å)", "N2": "2 C at 1.29 and 1.32 Å (121° apart)", "N3": "1 C at 1.17 Å", "S": "2 C at 1.75 and 1.82 Å (92° apart)"}, "lowest_mixture_of_other_formulas": [{"formula": "NH4CH2O2N", "space_group": "Ibam", "share_of_atoms": 0.324, "formation_energy_eV_per_atom": -0.731, "structure_is_from": "the Materials Project"}, {"formula": "C", "share_of_atoms": 0.226}, {"formula": "C3H6N6", "space_group": "P2_1/c", "share_of_atoms": 0.196, "formation_energy_eV_per_atom": -0.23}, {"formula": "(NH4)2S5", "space_group": "P2_1/c", "share_of_atoms": 0.147, "formation_energy_eV_per_atom": -0.3, "structure_is_from": "the Materials Project"}, {"formula": "(NH4)2S", "space_group": "Fm-3m", "share_of_atoms": 0.108, "formation_energy_eV_per_atom": -0.377, "structure_is_from": "OQMD"}], "energy_above_that_mixture_meV_per_atom": 234}, "measured": ["Measured at an unlisted temperature: a = 5.532 Å, b = 8.179 Å, c = 8.498 Å, α = 101.56°, β = 100.39° and γ = 105.47° (Liu and Li, Acta Crystallographica E, 2009; COD 2222343). The relaxed volume is 7.5% smaller. In the measured cell, the relaxed fractional coordinates put every atom but H within 0.24 Å of its measured place, and every H within 0.54 Å. A measured place of H is often rough, above all where it was found with X-rays, which hardly see H and put it too near the atom that it is bonded to.", "Measured: volume 10.35 Å³/atom (293 K, diffraction)."], "structure": {"cell": {"a": 5.108, "b": 7.947, "c": 8.671, "alpha": 98.43, "beta": 99.01, "gamma": 107.09}, "sites": [["C", "2i", 0.0119, 0.4543, 0.2733], ["C", "2i", 0.0961, 0.1886, 0.3764], ["C", "2i", 0.2223, 0.2514, 0.1346], ["C", "2i", 0.2895, 0.0768, 0.3553], ["C", "2i", 0.3215, 0.2761, 0.8905], ["H", "2i", 0.122, 0.8985, 0.6465], ["H", "2i", 0.0385, 0.5204, 0.8464], ["H", "2i", 0.1975, 0.94, 0.371], ["H", "2i", 0.1764, 0.5871, 0.6783], ["H", "2i", 0.1524, 0.2712, 0.4962], ["H", "2i", 0.3481, 0.6634, 0.3251], ["H", "2i", 0.4943, 0.1399, 0.4346], ["O", "2i", 0.2006, 0.6066, 0.3802], ["N", "2i", 0.1221, 0.3039, 0.2593], ["N", "2i", 0.2303, 0.3325, 0.0124], ["N", "2i", 0.3926, 0.2346, 0.7726], ["S", "2i", 0.3366, 0.0668, 0.1505]], "relaxed_in": "r²SCAN+rVV10", "before_relaxation": {"source": "a measured one from the Crystallography Open Database", "space_group": "P-1", "cell": {"a": 5.532, "b": 8.179, "c": 8.498, "alpha": 101.56, "beta": 100.39, "gamma": 105.47}, "sites": [["C", "2i", 0.0041, 0.4475, 0.2586], ["C", "2i", 0.1271, 0.2161, 0.3818], ["C", "2i", 0.2218, 0.2533, 0.1289], ["C", "2i", 0.26, 0.082, 0.3471], ["C", "2i", 0.338, 0.2711, 0.8904], ["H", "2i", 0.046, 0.84, 0.609], ["H", "2i", 0.0477, 0.5389, 0.8521], ["H", "2i", 0.1455, 0.9665, 0.34], ["H", "2i", 0.1495, 0.5809, 0.6993], ["H", "2i", 0.2217, 0.302, 0.4862], ["H", "2i", 0.284, 0.647, 0.314], ["H", "2i", 0.4134, 0.1084, 0.4358], ["O", "2i", 0.179, 0.6056, 0.3603], ["N", "2i", 0.1125, 0.3032, 0.2497], ["N", "2i", 0.2286, 0.3281, 0.0058], ["N", "2i", 0.4264, 0.2298, 0.7815], ["S", "2i", 0.3486, 0.0849, 0.1537]]}}, "notes_on_the_results": {"notes": ["DFT reaches this structure both by itself and after a learned potential has taken the relaxation's first steps. No distortion of lower symmetry was looked for, except any that an order of spins or orbitals brings, so the crystal may be unstable against one.", "Its volume ends 8% smaller and its cell's a ends 8% shorter than in the measured structure from which it began. The calculation leaves out thermal and zero-point expansion.", "The strongest bonds, judged by their lengths, form separate C₅H₇ON₃S groups, and the shortest contact between those is H–N at 1.75 Å. Between atoms other than H it is O–N at 2.73 Å.", "No moments survive from a start with parallel spins.", "The band gap is indirect, from the zone-boundary point k = (0.5, 0, −0.5) to the zone-boundary point k = (0, 0, 0.5). The least direct gap lies at a point near k = (0.27, 0.02, −0.47). Here k is in the reciprocal axes of the conventional cell."]}, "run_times": {"relaxation_and_ground_state": ["The learned potential PET-MAD, first guess at the structure, which DFT may not use (34 atoms): 39 s on 4 vCPUs (AMD EPYC).", "r²SCAN+rVV10 single point, 2 runs (34 atoms, 36 k-points, spin-polarised): 16 to 17 s each on 16 vCPUs (Intel Xeon).", "r²SCAN+rVV10 relaxation, 5 runs (34 atoms): from 6 s (36 k-points, 2 steps) to 32 s (24 k-points, 15 steps) on 16 vCPUs (Intel Xeon), summing to 98 s.", "r²SCAN+rVV10 single point with band energies, 3 runs (34 atoms, 36 k-points): from 11 s (bands at 15 k-points) to 23 s (bands at 60 k-points) on 16 vCPUs (Intel Xeon), summing to 46 s.", "Together these used 50 vCPU-minutes."]}}